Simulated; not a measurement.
{"formula": "Tl2SnAs2S6", "space_group": "P-3", "property": "Seebeck coefficient against doping and temperature", "of": {"carriers": "holes"}, "method": {"name": "Boltzmann equation at a constant relaxation time, on HSE06's bands with spin–orbit coupling, as our own script fitted them to its levels and r²SCAN's", "program": "The DFT code and BoltzTraP2 26.3.1", "known_error": "In our only tests with gaps over 1 eV in r²SCAN, on three oxides and TiCoSb, whose gaps reach 2.2 eV, it fell short of all 14 measured coefficients, typically by a third."}, "notes": ["BoltzTraP2 interpolated the bands from 431 k-points that symmetry leaves distinct, and misses further points near the edges by about 2 meV.", "Each mass is that of one parabolic band with as many holes and the same conductivity or Seebeck coefficient.", "The values without an axis are for grains of all orientations side by side.", "While one sign of carrier conducts, the coefficient depends on how the relaxation time changes with energy, and not on its length. The second set of values has scattering in proportion to the density of states, which in doped crystals missed measurements by more, nearly always falling short, and sometimes had the wrong sign.", "Doping only moves the Fermi level in the static crystal's bands, which is crude at 10²¹ per cm³. Phonon drag and polarons are left out, and whether the crystal can be so doped or so heated isn't calculated.", "The remaining notes are on the crystal's structure and ground state.", "The gap in r²SCAN+rVV10 is typically 20 to 30% too narrow, by our tests."], "caution": "Some of these results are doubtful; see the notes after them.", "values": {"net_doping_per_cm3": [1e+18, 1e+19, 1e+20, 1e+21], "seebeck_coefficient_microvolt_per_K": {"300 K": [655, 458, 274, 122], "600 K": [757, 559, 362, 172], "900 K": [792, 594, 396, 198]}, "seebeck_coefficient_with_scattering_by_density_of_states_microvolt_per_K": {"300 K": [537, 340, 159, 81], "600 K": [684, 486, 294, 141], "900 K": [747, 553, 357, 176]}, "seebeck_coefficient_by_axis_microvolt_per_K": {"a": {"300 K": [668, 471, 284, 118], "600 K": [758, 559, 362, 169], "900 K": [793, 595, 397, 200]}, "c": {"300 K": [645, 448, 266, 124], "600 K": [757, 559, 362, 174], "900 K": [792, 593, 395, 197]}}, "conductivity_over_relaxation_time_1e18_per_ohm_m_s": {"300 K": [0.031, 0.3, 2.9, 25], "600 K": [0.024, 0.24, 2.4, 22], "900 K": [0.021, 0.21, 2.1, 20]}, "conductivity_over_relaxation_time_by_axis_1e18_per_ohm_m_s": {"a": {"300 K": [0.02, 0.2, 2.0, 18], "600 K": [0.017, 0.17, 1.7, 15], "900 K": [0.015, 0.15, 1.4, 14]}, "c": {"300 K": [0.052, 0.52, 4.9, 39], "600 K": [0.04, 0.4, 3.9, 36], "900 K": [0.035, 0.35, 3.5, 33]}}, "undoped_seebeck_coefficient_microvolt_per_K": {"900 K": -406}, "undoped_seebeck_coefficient_with_scattering_by_density_of_states_microvolt_per_K": {"900 K": -884}, "undoped_seebeck_coefficient_by_axis_microvolt_per_K": {"a": {"900 K": -630}, "c": {"900 K": 201}}, "undoped_conductivity_over_relaxation_time_1e18_per_ohm_m_s": {"900 K": 0.00039}, "undoped_conductivity_over_relaxation_time_by_axis_1e18_per_ohm_m_s": {"a": {"900 K": 0.00042}, "c": {"900 K": 0.00032}}, "undoped_carriers_of_each_sign_per_cm3": {"900 K": 4700000000000000.0}, "fermi_level_below_the_valence_band_top_eV": {"300 K": [-0.12, -0.06, 0.0, 0.09], "600 K": [-0.32, -0.2, -0.08, 0.06], "900 K": [-0.54, -0.36, -0.18, 0.02]}, "conductivity_mass_in_electron_masses": {"300 K": [0.92, 0.93, 0.96, 1.1], "600 K": [1.2, 1.2, 1.2, 1.3], "900 K": [1.3, 1.3, 1.3, 1.4]}, "seebeck_mass_in_electron_masses": {"300 K": [3.5, 3.5, 3.8, 4.6], "600 K": [3.9, 3.9, 3.9, 3.7], "900 K": [3.4, 3.4, 3.4, 3.2]}, "highest_power_factor_over_relaxation_time_1e10_W_per_m_K2_s": {"300 K": 38, "600 K": 66, "900 K": 78}, "doping_at_that_power_factor_per_cm3": {"300 K": 7e+20, "600 K": 1e+21, "900 K": 1e+21}, "seebeck_coefficient_at_that_power_factor_microvolt_per_K": {"300 K": 141, "600 K": 175, "900 K": 198}, "gap_of_these_bands_eV": 1.64}, "structure": {"cell": {"a": 6.685, "c": 7.155}, "sites": [["Tl", "2d", "1/3", "2/3", 0.3831], ["Sn", "1a", 0, 0, 0], ["As", "2d", "1/3", "2/3", 0.9253], ["S", "6g", 0.1203, 0.3347, 0.7679]], "relaxed_in": "r²SCAN+rVV10", "starting_structure": "a measured one from the Crystallography Open Database"}, "ground_state": {"method": "r²SCAN+rVV10", "program": "dft", "energy_above_hull_meV_per_atom": 0, "magnetic_order": "none"}, "notes_on_the_results": {"notes": ["The bands are r²SCAN's, corrected by a fit to HSE06's own levels at 36 k-points. Near the edges the fit misses a point that is left out of it by about 6 meV, on average.", "The bands have a gap of 1.64 eV, against a gap of 1.25 eV in r²SCAN with spin–orbit coupling.", "Within 0.3 eV of their top, the valence bands have maxima at a point near k = (0.31, 0.33, 0.05) (2 valleys, shared by 2 bands), at a point near k = (0.15, 0.06, 0.3) (6 valleys, 0.06 eV lower) and at a point near k = (0.17, 0.01, 0.48) (one valley, 0.22 eV lower). Here k is in the reciprocal axes of the conventional cell. Valleys with a barrier of under 15 meV between them count as one.", "The undoped values hang on the gap, and the coefficient above all on the assumption that electrons and holes have the same relaxation time. At 900 K they hold only for a perfect crystal, since a real one's defects can outnumber so few carriers. At 900 K the coefficient can be tens of μV/K off, since the sums count no state over 18 kT from the Fermi level. At 300 and 600 K the gap is too wide for the sums to give them.", "The highest power factor is sought among the dopings of 10¹⁷ to 10²¹ per cm³ that give the coefficient the carriers' own sign, and leave the Fermi level within 0.5 eV of the gap. At 900 K it is still rising at one of those limits."]}, "run_times": {"this_property": ["r²SCAN single point, 2 runs (11 atoms): 9 s (4×4×4 k-mesh) and 15 s (150 k-points) on 4 vCPUs (AMD EPYC).", "r²SCAN single point with band energies, 3 runs (11 atoms, 4×4×4 k-mesh): from 11 s (bands at 15 k-points) to 14 s (bands at 26 k-points) on 4 vCPUs (AMD EPYC), summing to 38 s.", "r²SCAN+SOC single point with band energies, 7 runs (11 atoms, 4×4×4 k-mesh): from 10 s (bands at 6 k-points) to 40 s (bands at 133 k-points) on 16 vCPUs (AMD EPYC), summing to 2.7 min.", "Gaussian-process model of a hybrid's correction to the bands, 3 runs: 2 to 3 s each on 4 vCPUs (AMD EPYC), summing to 7 s.", "HSE06+SOC single point with band energies, 2 runs (11 atoms, 18 k-points, light settings): 1.7 min (bands at 12 k-points) and 2.5 min (bands at 18 k-points) on 16 vCPUs (AMD EPYC).", "BoltzTraP2, band interpolation and Boltzmann transport (11 atoms, 7 bands, 431 irreducible k-points): 7 s on 4 vCPUs (AMD EPYC).", "BoltzTraP2, band interpolation and search for valleys (11 atoms, 7 bands, 431 irreducible k-points): 4 s on 4 vCPUs (AMD EPYC).", "Together these used 1.9 vCPU-hours."]}}